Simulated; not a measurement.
{"formula": "MgVRh", "space_group": "I4/mmm", "property": "Bader charges", "method": {"name": "r²SCAN, with Bader's analysis of the density", "program": "our DFT code", "known_error": "In our tests on over 100 crystals, our DFT code's and VASP's mean charges of an element differed by 0.01 e in the median, and by about 0.3 e at most, in perchlorates, where our DFT code's match a calculation with all the electrons."}, "notes": ["A Bader charge is not an oxidation state: in a salt it's usually smaller, and in an alloy it also counts how the atoms share the space.", "Our own script averages the atoms' charges, and gives any maximum of the density on a bond between two like atoms of a non-metal or metalloid to those atoms.", "Electrons between the atoms, as in an electride, count as an atom's unless the density has a maximum there."], "caution": "The crystal's structure or ground state is in some doubt; see the notes after the results.", "structure": {"cell": {"a": 2.948, "c": 22.737}, "sites": [["Mg", "4e", 0, 0, 0.0727], ["V", "4e", 0, 0, 0.2149], ["Rh", "4e", 0, 0, 0.3479]], "relaxed_in": "r²SCAN", "starting_structure": "a calculated one from the Alexandria database"}, "values": {"mean_charges_e": {"Mg": 1.21, "V": 0.71, "Rh": -1.93}, "mean_basin_volumes_Å3": {"Mg": 11.9, "V": 10.9, "Rh": 26.6}}, "ground_state": {"method": "r²SCAN", "program": "our DFT code", "energy_above_hull_meV_per_atom": 55, "magnetic_order": "none"}, "notes_on_the_results": {"notes": ["The remaining notes are on the crystal's structure and ground state.", "Another structure of this formula, one built by analogy with a form of LiVRh, in space group P4/nmm, lies 54 meV per atom below the crystal."]}, "run_times": {"this_property": ["Our DFT code, r²SCAN single point with Bader charges (6 atoms, 1,152 k-points): 32 s on 4 vCPUs (Intel Xeon)."]}}